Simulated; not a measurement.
{"formula": "Mg5Ga4Sn", "space_group": "P4/mmm", "property": "orbital make-up of the electronic states", "method": {"name": "r²SCAN, with Löwdin's projections of the states", "program": "our DFT code", "known_error": "In our tests on 61 crystals, our DFT code and VASP agreed within 0.05 eV on a centre and 1 point on a share nine times in ten, but another choice of orbitals often changes a share by 10 to 60% of itself, and typically moves a centre by 0.1 eV, or by 0.3 for an early metal's d and 0.7 for a metal's p."}, "notes": ["Our DFT code projects the states on free atoms' orbitals, made orthogonal by Löwdin's method, and our own script averages over energy, so counts and shares are approximate.", "A shell's centre is the mean energy of the middle 80% of its filled states, over all its element's atoms, and its marks are the means around their 10% and 90% points. Its count includes its share of the bonds, so a formally empty shell has one too.", "Energies are from the Fermi level, and states are counted down to −17 eV. A shell may have gaps between its marks, so its centre is a mean and needn't be a level. Weight in a distant band can pull a mark far out, and the centre too.", "Densities of states are of both spins, and are converged to about 5%, except beside narrow peaks and in dips. Those at the Fermi level are averaged over about 0.1 eV, so beside a steep edge they take in its tail.", "The rest of the states lies in shells that aren't named, such as most elements' outer s, or in no orbital, as between the atoms. Most metals' empty p shells aren't projected on, so their neighbours' counts and shares take in part of that weight.", "These states are calculated without spin–orbit coupling, which would split Sn 5p."], "caution": "The crystal's structure or ground state is in some doubt; see the notes after the results.", "values": {"filled_shells": {"Ga 4s": {"electrons_per_atom": 1.5, "centre_eV": -5.99, "lower_mark_eV": -8.9, "upper_mark_eV": -1.6}, "Ga 4p": {"electrons_per_atom": 2.8, "centre_eV": -3.02, "lower_mark_eV": -7.1, "upper_mark_eV": -0.6}, "Sn 5s": {"electrons_per_atom": 1.7, "centre_eV": -7.28, "lower_mark_eV": -10.4, "upper_mark_eV": -2.1}, "Sn 5p": {"electrons_per_atom": 3.2, "centre_eV": -3.38, "lower_mark_eV": -7.6, "upper_mark_eV": -0.8}}, "states_at_the_fermi_level_per_eV_per_atom": 0.34, "mean_states_per_eV_per_atom_in_ranges_from_the_fermi_level": {"−1.5 to 0 eV": 0.34, "−0.3 to 0 eV": 0.33, "0 to 0.3 eV": 0.34, "0 to 1.5 eV": 0.36}, "shares_at_the_fermi_level_percent": {"Ga 4p": 50, "Ga 4s": 12, "Sn 5p": 11, "Sn 5s": 2, "the rest": 25}, "states_at_the_fermi_level_per_eV_per_atom_of_its_element": {"Ga 4s": 0.1, "Ga 4p": 0.43, "Sn 5s": 0.086, "Sn 5p": 0.38}}, "structure": {"cell": {"a": 3.109, "c": 20.208}, "sites": [["Mg", "1a", 0, 0, 0], ["Mg", "2g", 0, 0, 0.1936], ["Mg", "2g", 0, 0, 0.3843], ["Ga", "2h", 0.5, 0.5, 0.0966], ["Ga", "2h", 0.5, 0.5, 0.2902], ["Sn", "1d", 0.5, 0.5, 0.5]], "relaxed_in": "r²SCAN", "starting_structure": "a calculated one from the Alexandria database"}, "ground_state": {"method": "r²SCAN", "program": "our DFT code", "energy_above_hull_meV_per_atom": 84, "magnetic_order": "none"}, "notes_on_the_results": {"notes": ["Within 1.5 eV of the Fermi level the density of states, per eV and atom and averaged over about 0.1 eV, is highest (0.39) at the upper end of that range. Within 1.5 eV of the Fermi level it is lowest (0.32) at −0.30 eV.", "The remaining notes are on the crystal's structure and ground state.", "The crystal's relaxation moved far from the starting structure."]}, "run_times": {"this_property": ["Our DFT code, r²SCAN single point with density of states (10 atoms, 363 k-points, 1,764-point k-mesh for the density of states): 16 s on 16 vCPUs (AMD EPYC)."]}}